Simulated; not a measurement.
{"material": "amorphous Si₅₃B₄₇ oxide", "nominal_atomic_percent": {"B": 17.0, "O": 63.83, "Si": 19.17}, "how_its_cells_were_made": "The learned potential PET-MAD-S 1.6 cooled 6 melts of about 100 atoms (starting temperature 4400 to 4500 K) at 120 K/ps, with its pressure corrected to DFT's, to 45% of their starting temperature, and then to 300 K in a few ps. VASP, in r²SCAN+rVV10 without spin, then relaxed each glass's atoms and volume at 0 K. Springs kept the hot anions from pairing. So fast a quench leaves more disorder than a real glass has, and the composition may really crystallise or unmix.", "cell": "Number 5 of 6. One cell's values scatter about the glass's.", "atoms_in_the_cell": {"B": 16, "O": 62, "Si": 19}, "structure": {"method": "A learned potential's quench, last relaxed in r²SCAN+rVV10 by our DFT code.", "cubic_cell_side_angstrom": 11.171, "positions_angstrom": {"B": [[8.58, 10.59, 6.11], [0.67, 9.33, 0.71], [4.38, 9.65, 1.81], [1.77, 2.48, 7.93], [0.3, 9.05, 6.84], [10.66, 6.93, 7.74], [4.5, 10.7, 5.85], [5.31, 0.14, 3.45], [8.62, 0.45, 8.31], [3.9, 1.84, 6.68], [9.8, 8.54, 5.11], [3.25, 6.41, 7.33], [7.75, 3.56, 0.88], [10.43, 0.83, 0.88], [1.04, 0.09, 7.88], [0.92, 11.06, 10.44]], "O": [[5.07, 10.74, 2.24], [9.09, 8.44, 1.97], [10.7, 9.03, 11.15], [2.98, 5.72, 8.48], [4.71, 9.15, 0.6], [9.42, 7.48, 4.35], [8.87, 9.52, 5.35], [8.13, 3.27, 2.16], [3.08, 2.57, 7.5], [0.82, 8.83, 1.96], [0.84, 5.27, 4.46], [7.27, 2.76, 5.4], [7.29, 6.15, 8.61], [5.8, 4.57, 4.38], [1.03, 1.4, 7.52], [6.33, 1.05, 3.53], [2.32, 6.41, 6.33], [7.53, 0.2, 5.69], [5.99, 8.95, 9.6], [0.82, 10.3, 6.94], [9.22, 10.95, 7.26], [1.29, 4.51, 1.92], [3.4, 9.04, 2.54], [10.37, 3.67, 3.45], [4.29, 7.07, 10.23], [3.18, 4.84, 11.05], [6.91, 7.8, 6.62], [11.06, 8.63, 5.59], [1.24, 3.48, 8.71], [11.14, 0.78, 10.86], [4.88, 9.46, 6.29], [8.38, 8.57, 8.69], [9.74, 10.94, 1.4], [8.18, 2.72, 11.05], [2.27, 6.84, 1.31], [9.41, 6.88, 7.14], [3.96, 0.46, 6.74], [6.55, 7.23, 0.4], [5.24, 4.7, 9.44], [0.18, 8.13, 7.85], [7.86, 6.28, 2.55], [1.93, 7.55, 3.93], [9.98, 3.94, 9.6], [10.4, 1.99, 1.57], [5.28, 6.03, 2.31], [6.98, 4.66, 0.64], [1.54, 10.25, 0.22], [5.98, 4.58, 6.92], [4.44, 7.07, 7.21], [8.94, 1.47, 3.84], [4.71, 2.53, 5.82], [7.5, 3.53, 8.67], [10.47, 6.12, 2.4], [3.42, 5.44, 4.11], [8.08, 9.66, 11.04], [9.17, 1.58, 8.79], [0.73, 5.34, 10.66], [1.31, 10.9, 9.17], [5.24, 7.24, 4.69], [4.55, 10.99, 4.53], [0.04, 5.79, 8.2], [7.51, 11.06, 8.9]], "Si": [[0.24, 4.62, 9.28], [8.72, 2.95, 9.54], [6.5, 4.75, 8.44], [9.46, 2.55, 2.75], [5.36, 7.92, 6.17], [3.93, 5.56, 9.8], [2.13, 6.18, 4.75], [0.16, 4.89, 3.04], [5.91, 3.6, 5.65], [7.5, 1.38, 4.59], [6.68, 6.03, 1.48], [7.47, 9.58, 9.55], [9.36, 9.48, 0.79], [9.23, 7.08, 2.81], [2.15, 8.03, 2.41], [5.38, 8.07, 10.82], [7.97, 7.33, 7.74], [1.85, 5.39, 0.67], [4.96, 5.85, 3.89]]}}, "density": {"method": "The volume that VASP's r²SCAN+rVV10 gave after the learned potential's quench.", "known_error": "It was 4% from the measured density (root mean square) in 45 oxide glasses and dense films.", "g_per_cm3": 2.02}, "thermal_conductivity": {"method": "Calculated by the harmonic theory of Allen and Feldman, in r²SCAN+rVV10 without spin, by our plane-wave PAW DFT code. That relaxed the cell's atoms again at its volume, to 0.003 eV/Å, and found its force constants by perturbation theory, at 500 eV and Γ. They were interpolated to 4×4×4 wavevectors, with the long-ranged forces of the Born charges. A mode's diffusivity sums its couplings to the others by the heat flux, and we gave that sum's delta function a Gaussian's standard deviation of 1.8 meV, which is four spacings of the lower half of the modes. The modes have Bose–Einstein statistics, and the structure is frozen at every temperature. Anharmonicity, the long free paths of sound waves, any electrons' heat and a film's interfaces are left out.", "known_error": "It usually reads low, and it failed its check on films. For about 55 bulk oxide glasses at room temperature, it gave a median 0.8 of the measured value, and 0.65 to 1.1 for eight in ten. About a quarter of those were measured as diffusivities, which we multiplied by our own heat capacities. For 19 oxide and nitride films the median was 0.8 too, but that range was 0.5 to 1.6, and it predicted the changes between one laboratory's films no better than assuming none. In–Zn and In–Ga–Zn oxides read 0.45 to 0.75, and no oxide of Hf or Zr could be checked. Other temperatures are nearly unchecked, and the cold values can be much lower still, as Si₃N₄'s was at 100 K.", "at_300_k_w_per_m_k": 0.799, "along_x_y_and_z_at_300_k_w_per_m_k": [0.704, 0.879, 0.815], "by_temperature_w_per_m_k": {"100 K": 0.398, "150 K": 0.547, "200 K": 0.656, "250 K": 0.737, "300 K": 0.799, "400 K": 0.89, "500 K": 0.951, "600 K": 0.994}}, "dielectric_response": {"method": "Perturbation theory in r²SCAN+rVV10 by our DFT code, on a shifted 2×2×2 mesh, with the ions' part from the harmonic modes at Γ. One soft mode can dominate that part in a cell.", "known_error": "These weren't themselves checked against measurements. In 356 oxide cells both constants were a median 2% above those of a method in VASP, whose static constant erred by about 25% against measured oxides. That one was 1.6 to 1.8 times too high for five of nine films with much La or Zr, and only 0.4 to 0.6 of the four highest measured constants, those of Nb₂O₅, SrTa₂O₆, LaLuO₃ and a bismuth borate.", "electronic_dielectric_constant": 2.11, "static_dielectric_constant": 3.57, "mean_born_charges_e": {"B": 2.27, "O": -1.58, "Si": 3.25}}, "run_times": ["r²SCAN+rVV10 relaxation, perturbation theory with a field and Allen–Feldman sums in our DFT code (97 atoms): 416 s on 16 vCPUs (AMD EPYC)."]}